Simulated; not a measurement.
{"formula": "YAuTe2", "space_group": "Cm", "property": "effective masses", "method": {"name": "r²SCAN+rVV10 without spin–orbit coupling or phonons, as the bare bands' conductivity masses, averaged over each edge's carriers at 300 K", "program": "The DFT code and BoltzTraP2 26.3.1", "known_error": "In our tests against HSE06 with spin–orbit coupling, r²SCAN's mean masses were 8% off for the electrons of 12 semiconductors and 13% off for the holes of nine, which were mostly too light."}, "notes": ["A carrier's mass is the harmonic mean over directions.", "The distance to the next band is the least at one k-point, among the states within 0.1 eV of the edge.", "Spin–orbit coupling on its heavy atoms can change the masses markedly.", "Coordinates of k are in the reciprocal axes of the conventional cell.", "The remaining notes are on the crystal's structure and ground state.", "The ground state's two gaps alone don't show whether spin–orbit coupling has inverted the bands.", "Without spin–orbit coupling, a narrow gap in r²SCAN+rVV10 of a compound of Sb, Te, Hg or Tl can be too wide as well as too narrow.", "With spin–orbit coupling a gap in r²SCAN+rVV10 is usually too narrow, unless the bands are inverted, so it needn't be nearer the real one than the gap without."], "values": {"electron_mass_mₑ": 0.48, "electron_masses_by_direction_mₑ": {"along b": 0.2, "at 6° from the normal to the ab plane": 1.0, "at 6° from a": 2.9}, "electron_density_of_states_mass_mₑ": 0.82, "effective_density_of_conduction_states_at_300_K_per_cm3": 1.9e+19, "conduction_bottom_at": "zone-boundary point k = (1, 0, 0)", "distance_to_the_next_conduction_band_eV": 0.54, "hole_mass_mₑ": 0.37, "hole_masses_by_direction_mₑ": {"along b": 0.17, "at 5° from [10−1]": 0.76, "at 25° from the normal to the ab plane": 1.3}, "hole_density_of_states_mass_mₑ": 0.49, "effective_density_of_valence_states_at_300_K_per_cm3": 8.7e+18, "valence_top_at": "Γ", "distance_to_the_next_valence_band_eV": 0.23}, "structure": {"cell": {"a": 15.996, "b": 4.268, "c": 7.749, "beta": 115.49}, "sites": [["Y", "2a", 0, 0, 0], ["Y", "2a", 0.2608, 0, 0.3133], ["Au", "2a", 0.3444, 0, 0.7452], ["Au", "2a", 0.6097, 0, 0.3133], ["Te", "2a", 0.1514, 0, 0.5552], ["Te", "2a", 0.4039, 0, 0.1285], ["Te", "2a", 0.6488, 0, -0.0013], ["Te", "2a", 0.9035, 0, 0.5716]], "relaxed_in": "r²SCAN+rVV10", "starting_structure": "a calculated one from the Alexandria database"}, "ground_state": {"method": "r²SCAN+rVV10", "program": "dft", "energy_above_hull_meV_per_atom": 43, "magnetic_order": "none"}, "run_times": {"this_property": ["r²SCAN+rVV10 single point with band energies, 5 runs (8 atoms, 108 k-points): from 12 s (bands at 72 k-points) to 25 s (bands at 320 k-points) on 16 vCPUs (AMD EPYC), summing to 88 s.", "BoltzTraP2, band interpolation and Boltzmann transport (8 atoms, 3 bands, 579 irreducible k-points): 7 s on 4 vCPUs (AMD EPYC).", "Together these used 24 vCPU-minutes."]}}